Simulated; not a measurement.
{"material": "amorphous BGaO₃ on monolayer MoS₂", "family": "amorphous insulators on monolayer channels", "design": {"channel": "MoS2", "host": "Ga", "guest": "B", "share": 0.5, "nitrogen": 0}, "what": "one periodic stack of amorphous BGaO₃ and monolayer MoS₂, with two interfaces", "formula": "Ga28Mo12B28H8O88S24", "method": "A stack is periodic, with one perfect trigonal prismatic sheet of 12 formula units between the two faces of a film of the insulator. The film was melted and quenched alone by the learned potential PET-MAD, with every mass set to 25 u, and four hydrogens on each face, which extra anions balance (two H₂O in an oxide). Restraints kept it within 21 Å, the anions apart, and each hydrogen on an anion near its face. That potential, with D3's dispersion, laid the sheet on the film and set the stack's height. Then r²SCAN+rVV10 relaxed its atoms for up to about eight steps at Γ, and r²SCAN at one other k-point lined up the sheet and the film's middle by the potentials at their atoms. The insulator's edges are medians over 6 cells of the glass alone, which PET-MAD quenched and r²SCAN relaxed. They are from PBE0 with 1/ε∞ of exact exchange, in one snapshot of PET-MAD's zero-point and 300 K vibrations. The sheet is cut from the 2H crystal, as r²SCAN+rVV10 relaxes that. Its edges are the free sheet's in HSE06, each moved as spin–orbit coupling moves r²SCAN's. The code is our DFT code, but for the crystal, the spin–orbit shifts and the glass's ε∞, which are VASP's.", "check_against_measurements": {"summary": "This method failed its check, against 20 barriers for holes by photoemission on MoS₂ and WS₂ of one or more layers. A change of insulator was 1.31 eV off (root mean square), where 0.5 was allowed and predicting no change gives 1.28. The values were 1.0 eV off, and the worst, one each of TiO₂ and ZnO, 2.5 eV. Three changes of channel on silica were 0.95 eV off, against 0.57. Six conduction edges by internal photoemission were from 0.4 eV too low to 1.4 eV too high. These figures are from before hydrogen was tethered to the anions in the melt. The channel's gap, which the barrier for electrons subtracts, is unchecked, as are the density, the permittivity and the bonds.", "properties": {}}, "caveats": ["The barriers rest on the dipoles of the film's faces, which the potential and the assumed amount of hydrogen set, and the standard errors leave that out. The potential feels no long-range field, and nothing keeps a film unpolarised. So a stack's barriers are for the film's middle, between faces whose own can differ by 2 eV. An insulator that is grown on a sheet may meet it quite differently, and its screening of the sheet's gap isn't included.", "A stack has a gap if r²SCAN gives it over 0.3 eV at its one k-point. The others are averaged in, and the mean is unsound if they are the majority.", "By our own rule, a cell is partly crystallised if its cations' strongest Bragg peak is over half a perfect crystal's. Glassy ones have 0.15 to 0.4 of it, and some lie between.", "The hybrid's gaps of these glasses can miss those of real films by about 2 eV either way. Silica's is 9.9 eV against a measured 8.9 (Afanas'ev and Stesmans, 2000).", "The quick quench leaves defects in some films, such as molecules of water, or silicon with under four anions."], "this_stack": {"electron_barrier_ev": 0.426, "hole_barrier_ev": 4.427, "r2scan_gap_at_one_k_point_ev": 1.822}, "mean_of_all_stacks": {"electron_barrier_ev": 1.226, "hole_barrier_ev": 3.627, "percent_with_a_gap": 100.0}, "partly_crystallised": false, "strongest_bragg_peak_of_the_cations": 0.149, "closest_pair_across_without_hydrogen": {"atoms": "S–O", "angstrom": 2.91}, "hydrogens_on_no_anion": 0, "oxygens_with_two_or_more_hydrogens": 0, "quench_ps": 15.0, "structure_from_learned_potential": {"lattice_angstrom": [[11.0, 0.0, 0.0], [-5.5, 9.526, 0.0], [0.0, 0.0, 27.112]], "sites_fractional": [["Mo", 0.1651, 0.6591, 0.0519], ["S", 0.8318, 0.3256, 0.9945], ["S", 0.8325, 0.3256, 0.1095], ["Mo", 0.3315, 0.9919, 0.0518], ["S", 0.9979, 0.6588, 0.9944], ["S", 0.9989, 0.6607, 0.109], ["Mo", 0.1649, 0.1599, 0.0512], ["S", 0.831, 0.8257, 0.9943], ["S", 0.8327, 0.8271, 0.109], ["Mo", 0.3314, 0.4928, 0.052], ["S", 0.9981, 0.1595, 0.9941], ["S", 0.9989, 0.1596, 0.1089], ["Mo", 0.4983, 0.8257, 0.0523], ["S", 0.1654, 0.4927, 0.9945], ["S", 0.1646, 0.4925, 0.1092], ["Mo", 0.4978, 0.3253, 0.0523], ["S", 0.1654, 0.9928, 0.9939], ["S", 0.1642, 0.9929, 0.1081], ["Mo", 0.6652, 0.6594, 0.0521], ["S", 0.3326, 0.3277, 0.9946], ["S", 0.3306, 0.3259, 0.1092], ["Mo", 0.8322, 0.9929, 0.0517], ["S", 0.4985, 0.6594, 0.9948], ["S", 0.498, 0.6592, 0.1096], ["Mo", 0.6661, 0.1592, 0.0522], ["S", 0.3323, 0.8254, 0.9951], ["S", 0.3313, 0.8259, 0.1095], ["Mo", 0.8323, 0.4918, 0.0522], ["S", 0.4996, 0.1591, 0.9951], ["S", 0.4984, 0.1588, 0.1094], ["Mo", 0.9981, 0.8262, 0.0513], ["S", 0.6653, 0.4912, 0.9956], ["S", 0.6652, 0.4927, 0.1097], ["Mo", 0.9984, 0.3256, 0.0517], ["S", 0.6649, 0.9925, 0.9947], ["S", 0.6659, 0.9929, 0.1093], ["O", 0.999, 0.4966, 0.5549], ["O", 0.942, 0.6917, 0.5121], ["Ga", 0.5451, 0.8737, 0.5505], ["O", 0.4131, 0.5702, 0.4555], ["O", 0.2472, 0.5099, 0.6863], ["O", 0.7201, 0.2261, 0.7248], ["B", 0.3854, 0.8916, 0.7399], ["O", 0.0988, 0.3562, 0.3437], ["O", 0.3335, 0.8386, 0.8842], ["Ga", 0.1388, 0.6816, 0.7405], ["O", 0.2083, 0.2895, 0.2811], ["B", 0.0269, 0.3877, 0.5629], ["O", 0.7872, 0.3646, 0.7969], ["Ga", 0.4164, 0.9674, 0.4599], ["O", 0.9693, 0.4054, 0.4602], ["Ga", 0.0151, 0.5976, 0.6155], ["B", 0.3651, 0.2024, 0.8508], ["O", 0.2504, 0.9397, 0.4923], ["Ga", 0.6872, 0.5584, 0.6411], ["O", 0.1505, 0.1182, 0.7639], ["O", 0.1985, 0.6029, 0.3941], ["Ga", 0.066, 0.8265, 0.4663], ["O", 0.1577, 0.1361, 0.5078], ["O", 0.7724, 0.4169, 0.8808], ["O", 0.041, 0.3612, 0.6116], ["Ga", 0.6564, 0.5635, 0.7644], ["O", 0.9354, 0.1541, 0.4586], ["O", 0.4538, 0.2563, 0.3832], ["O", 0.884, 0.8894, 0.7488], ["O", 0.9422, 0.2916, 0.7639], ["O", 0.0326, 0.3073, 0.5271], ["B", 0.849, 0.8486, 0.4209], ["O", 0.5742, 0.727, 0.5323], ["O", 0.5492, 0.2014, 0.292], ["O", 0.7064, 0.3465, 0.5232], ["O", 0.3543, 0.2877, 0.6814], ["Ga", 0.985, 0.5067, 0.402], ["Ga", 0.8408, 0.007, 0.501], ["O", 0.6641, 0.8492, 0.7187], ["Ga", 0.5595, 0.7616, 0.4511], ["O", 0.0857, 0.8589, 0.8462], ["B", 0.1435, 0.9285, 0.6256], ["Ga", 0.8805, 0.1395, 0.8221], ["Ga", 0.9673, 0.8196, 0.7977], ["B", 0.8164, 0.2982, 0.7608], ["O", 0.9952, 0.9346, 0.4383], ["O", 0.808, 0.7831, 0.6374], ["B", 0.5762, 0.1404, 0.7233], ["Ga", 0.8618, 0.025, 0.3149], ["O", 0.1512, 0.3444, 0.4468], ["O", 0.9129, 0.4032, 0.3473], ["O", 0.3413, 0.8572, 0.4059], ["O", 0.1975, 0.1441, 0.3857], ["O", 0.4947, 0.1797, 0.5525], ["O", 0.3292, 0.8046, 0.6996], ["Ga", 0.273, 0.4873, 0.4043], ["O", 0.1657, 0.0266, 0.5803], ["O", 0.1796, 0.3558, 0.7836], ["B", 0.3203, 0.1709, 0.3668], ["B", 0.4901, 0.3636, 0.4154], ["O", 0.2435, 0.0525, 0.2223], ["Ga", 0.1616, 0.1378, 0.6997], ["O", 0.4015, 0.95, 0.3049], ["O", 0.6962, 0.6156, 0.5657], ["O", 0.0024, 0.9988, 0.2875], ["B", 0.9607, 0.3165, 0.3327], ["Ga", 0.1121, 0.1502, 0.4432], ["O", 0.5329, 0.5901, 0.6464], ["Ga", 0.3894, 0.4551, 0.8122], ["O", 0.0848, 0.2276, 0.669], ["O", 0.6775, 0.8879, 0.3099], ["O", 0.473, 0.5339, 0.7494], ["O", 0.2924, 0.8382, 0.7782], ["O", 0.8206, 0.233, 0.8608], ["O", 0.4274, 0.2591, 0.8955], ["Ga", 0.3264, 0.0097, 0.5578], ["O", 0.4871, 0.4826, 0.524], ["B", 0.5842, 0.6124, 0.5426], ["Ga", 0.8833, 0.7626, 0.5692], ["O", 0.2891, 0.2644, 0.8317], ["O", 0.062, 0.5627, 0.6802], ["B", 0.008, 0.2318, 0.6328], ["B", 0.7512, 0.5703, 0.418], ["O", 0.5645, 0.3513, 0.6378], ["B", 0.2165, 0.3582, 0.3234], ["O", 0.1195, 0.5363, 0.7778], ["B", 0.0896, 0.0434, 0.5428], ["B", 0.7841, 0.1172, 0.591], ["Ga", 0.3598, 0.8291, 0.6307], ["O", 0.5439, 0.157, 0.4669], ["O", 0.7545, 0.983, 0.7908], ["O", 0.5599, 0.7601, 0.384], ["O", 0.2846, 0.9549, 0.6281], ["O", 0.5153, 0.0084, 0.7415], ["O", 0.7534, 0.6004, 0.7064], ["O", 0.3142, 0.1028, 0.3208], ["Ga", 0.6394, 0.7867, 0.6568], ["Ga", 0.8827, 0.4923, 0.4995], ["O", 0.0373, 0.7805, 0.6092], ["Ga", 0.9172, 0.7985, 0.6954], ["Ga", 0.269, 0.9137, 0.8392], ["O", 0.8231, 0.5032, 0.4328], ["Ga", 0.39, 0.4787, 0.6893], ["O", 0.7288, 0.1916, 0.6091], ["O", 0.4148, 0.5823, 0.8586], ["O", 0.3346, 0.4349, 0.3509], ["O", 0.8176, 0.5072, 0.6153], ["B", 0.0217, 0.3112, 0.4737], ["O", 0.6585, 0.6169, 0.9094], ["B", 0.2214, 0.7359, 0.406], ["O", 0.8165, 0.9099, 0.3766], ["Ga", 0.1978, 0.1255, 0.2717], ["O", 0.9441, 0.9469, 0.5423], ["O", 0.5254, 0.8914, 0.4802], ["B", 0.7951, 0.338, 0.8479], ["O", 0.8216, 0.7096, 0.41], ["O", 0.7312, 0.0344, 0.5476], ["O", 0.0394, 0.1451, 0.8362], ["O", 0.8937, 0.1132, 0.6131], ["B", 0.4294, 0.4665, 0.4789], ["O", 0.7935, 0.667, 0.8115], ["O", 0.8736, 0.1915, 0.3104], ["B", 0.1811, 0.5609, 0.6607], ["O", 0.3846, 0.8774, 0.5618], ["Ga", 0.7007, 0.528, 0.863], ["B", 0.1519, 0.2032, 0.8033], ["O", 0.7559, 0.8468, 0.4617], ["O", 0.3755, 0.1005, 0.8282], ["O", 0.4865, 0.1788, 0.7019], ["B", 0.7667, 0.9102, 0.7532], ["O", 0.0892, 0.717, 0.4186], ["O", 0.5601, 0.4385, 0.8149], ["O", 0.6093, 0.4918, 0.4119], ["B", 0.5769, 0.2236, 0.5102], ["O", 0.5468, 0.857, 0.6217], ["B", 0.0862, 0.4021, 0.7742], ["O", 0.3974, 0.347, 0.4525], ["O", 0.089, 0.9634, 0.6677], ["B", 0.4702, 0.2706, 0.6739], ["O", 0.0263, 0.7606, 0.7397], ["B", 0.4304, 0.0837, 0.3043], ["B", 0.6728, 0.8425, 0.3571], ["O", 0.2216, 0.6403, 0.6171], ["Ga", 0.6818, 0.3217, 0.5941], ["H", 0.9779, 0.9016, 0.288], ["H", 0.6309, 0.1922, 0.287], ["H", 0.4791, 0.9336, 0.2998], ["H", 0.2293, 0.0787, 0.1898], ["H", 0.5813, 0.6263, 0.8958], ["H", 0.4846, 0.2202, 0.9059], ["H", 0.3806, 0.6456, 0.8511], ["H", 0.2544, 0.7617, 0.9001]]}, "structure_after_r2scan": {"lattice_angstrom": [[11.0, 0.0, 0.0], [-5.5, 9.526, 0.0], [0.0, 0.0, 27.112]], "sites_fractional": [["Mo", 0.1578, 0.6302, 0.0547], ["S", 0.8251, 0.2972, 0.9969], ["S", 0.8251, 0.2967, 0.1124], ["Mo", 0.3254, 0.964, 0.0543], ["S", 0.9909, 0.6295, 0.9968], ["S", 0.9913, 0.6306, 0.1122], ["Mo", 0.1585, 0.1312, 0.0542], ["S", 0.8244, 0.7965, 0.9969], ["S", 0.8252, 0.7969, 0.1121], ["Mo", 0.3249, 0.4642, 0.055], ["S", 0.9914, 0.1306, 0.9967], ["S", 0.9921, 0.1304, 0.1121], ["Mo", 0.4919, 0.797, 0.0549], ["S", 0.1584, 0.4639, 0.9971], ["S", 0.1578, 0.4638, 0.1124], ["Mo", 0.4915, 0.2971, 0.0548], ["S", 0.1584, 0.9639, 0.9965], ["S", 0.1582, 0.964, 0.1111], ["Mo", 0.6582, 0.6301, 0.0547], ["S", 0.3252, 0.2987, 0.9972], ["S", 0.3246, 0.2968, 0.1124], ["Mo", 0.8253, 0.9636, 0.0546], ["S", 0.4916, 0.6303, 0.9974], ["S", 0.492, 0.6306, 0.1125], ["Mo", 0.6588, 0.1305, 0.0547], ["S", 0.325, 0.7964, 0.9974], ["S", 0.3249, 0.7974, 0.1122], ["Mo", 0.8247, 0.4631, 0.0548], ["S", 0.4926, 0.131, 0.997], ["S", 0.4917, 0.1302, 0.1121], ["Mo", 0.9911, 0.7966, 0.0543], ["S", 0.6584, 0.4632, 0.9974], ["S", 0.658, 0.4633, 0.1125], ["Mo", 0.9916, 0.297, 0.0547], ["S", 0.6585, 0.9635, 0.997], ["S", 0.6589, 0.9639, 0.1123], ["O", 0.9987, 0.5029, 0.555], ["O", 0.9442, 0.6993, 0.5119], ["Ga", 0.5464, 0.8806, 0.5494], ["O", 0.415, 0.5758, 0.4539], ["O", 0.2469, 0.5139, 0.6846], ["O", 0.7219, 0.2303, 0.7245], ["B", 0.3869, 0.896, 0.7389], ["O", 0.1075, 0.3714, 0.3433], ["O", 0.3371, 0.8145, 0.8739], ["Ga", 0.1358, 0.6834, 0.7419], ["O", 0.209, 0.2963, 0.2802], ["B", 0.0262, 0.3938, 0.5629], ["O", 0.791, 0.3695, 0.7962], ["Ga", 0.4187, 0.9771, 0.4588], ["O", 0.9718, 0.4139, 0.4603], ["Ga", 0.0171, 0.606, 0.6154], ["B", 0.366, 0.2036, 0.8517], ["O", 0.2518, 0.9472, 0.4918], ["Ga", 0.6881, 0.5653, 0.6416], ["O", 0.1517, 0.1182, 0.7635], ["O", 0.202, 0.6115, 0.3946], ["Ga", 0.0679, 0.8337, 0.4662], ["O", 0.1588, 0.1432, 0.5073], ["O", 0.7689, 0.4183, 0.8799], ["O", 0.0377, 0.365, 0.6114], ["Ga", 0.6555, 0.5691, 0.765], ["O", 0.9373, 0.1625, 0.4585], ["O", 0.4541, 0.26, 0.3822], ["O", 0.8825, 0.8925, 0.7494], ["O", 0.9442, 0.2937, 0.7628], ["O", 0.0352, 0.3155, 0.5268], ["B", 0.8507, 0.8568, 0.4206], ["O", 0.573, 0.7327, 0.5299], ["O", 0.5306, 0.233, 0.2765], ["O", 0.7079, 0.355, 0.5234], ["O", 0.3567, 0.2951, 0.682], ["Ga", 0.9874, 0.5154, 0.4025], ["Ga", 0.8438, 0.0154, 0.5009], ["O", 0.669, 0.8634, 0.7166], ["Ga", 0.5612, 0.7688, 0.4513], ["O", 0.0855, 0.8551, 0.8462], ["B", 0.1444, 0.9343, 0.6255], ["Ga", 0.8808, 0.1412, 0.8237], ["Ga", 0.9644, 0.8196, 0.7991], ["B", 0.8195, 0.3018, 0.7605], ["O", 0.9972, 0.9414, 0.4378], ["O", 0.8102, 0.7885, 0.6369], ["B", 0.5782, 0.1457, 0.7233], ["Ga", 0.8657, 0.0329, 0.3145], ["O", 0.1533, 0.352, 0.4465], ["O", 0.9167, 0.4109, 0.3481], ["O", 0.3417, 0.8663, 0.4053], ["O", 0.1974, 0.152, 0.3848], ["O", 0.4955, 0.1883, 0.5523], ["O", 0.3384, 0.8109, 0.6979], ["Ga", 0.2739, 0.493, 0.4029], ["O", 0.1679, 0.0351, 0.58], ["O", 0.1815, 0.3568, 0.7826], ["B", 0.3196, 0.1783, 0.3654], ["B", 0.4913, 0.368, 0.4143], ["O", 0.2381, 0.0428, 0.2241], ["Ga", 0.1635, 0.143, 0.6997], ["O", 0.4434, 0.9989, 0.3121], ["O", 0.6981, 0.6251, 0.564], ["O", 0.0016, 0.0063, 0.284], ["B", 0.9673, 0.3268, 0.3329], ["Ga", 0.1136, 0.1572, 0.4428], ["O", 0.534, 0.5978, 0.6454], ["Ga", 0.3873, 0.4575, 0.812], ["O", 0.0876, 0.2318, 0.6675], ["O", 0.6792, 0.9019, 0.3107], ["O", 0.4741, 0.5427, 0.749], ["O", 0.2893, 0.8412, 0.7757], ["O", 0.823, 0.2384, 0.8606], ["O", 0.4376, 0.2706, 0.894], ["Ga", 0.328, 0.0178, 0.5577], ["O", 0.488, 0.4884, 0.523], ["B", 0.5852, 0.6192, 0.5412], ["Ga", 0.8844, 0.7702, 0.5694], ["O", 0.2899, 0.2646, 0.8313], ["O", 0.0649, 0.5726, 0.6799], ["B", 0.0069, 0.236, 0.6327], ["B", 0.7521, 0.5773, 0.4176], ["O", 0.5646, 0.3587, 0.6372], ["B", 0.2216, 0.3658, 0.3225], ["O", 0.1211, 0.5373, 0.7768], ["B", 0.0915, 0.051, 0.5427], ["B", 0.7821, 0.1222, 0.591], ["Ga", 0.3633, 0.8369, 0.6301], ["O", 0.5469, 0.1657, 0.4669], ["O", 0.7541, 0.9889, 0.7905], ["O", 0.5628, 0.7685, 0.3841], ["O", 0.2855, 0.9611, 0.6277], ["O", 0.5148, 0.0149, 0.7422], ["O", 0.7519, 0.6065, 0.7064], ["O", 0.3144, 0.1152, 0.3189], ["Ga", 0.6418, 0.794, 0.6561], ["Ga", 0.8843, 0.5003, 0.4996], ["O", 0.04, 0.7881, 0.6076], ["Ga", 0.917, 0.8035, 0.6965], ["Ga", 0.2682, 0.907, 0.8398], ["O", 0.8252, 0.5115, 0.433], ["Ga", 0.392, 0.4866, 0.6892], ["O", 0.725, 0.1958, 0.6081], ["O", 0.4137, 0.5853, 0.8575], ["O", 0.3393, 0.4393, 0.3506], ["O", 0.8189, 0.5154, 0.6148], ["B", 0.024, 0.3192, 0.4735], ["O", 0.6504, 0.6133, 0.9101], ["B", 0.2235, 0.7438, 0.406], ["O", 0.8191, 0.9192, 0.3764], ["Ga", 0.197, 0.1328, 0.2683], ["O", 0.9458, 0.9545, 0.5422], ["O", 0.5258, 0.8994, 0.4792], ["B", 0.7961, 0.3423, 0.8475], ["O", 0.8203, 0.7166, 0.4098], ["O", 0.7328, 0.0415, 0.5468], ["O", 0.0398, 0.1446, 0.8354], ["O", 0.8903, 0.1176, 0.6141], ["B", 0.4306, 0.4725, 0.4778], ["O", 0.7901, 0.6699, 0.8123], ["O", 0.8838, 0.2017, 0.3108], ["B", 0.184, 0.5703, 0.6604], ["O", 0.3871, 0.8864, 0.5611], ["Ga", 0.6923, 0.5257, 0.8638], ["B", 0.1539, 0.2035, 0.8032], ["O", 0.7587, 0.8562, 0.4614], ["O", 0.3705, 0.0953, 0.8316], ["O", 0.4904, 0.186, 0.701], ["B", 0.7679, 0.9179, 0.7528], ["O", 0.0906, 0.7239, 0.4184], ["O", 0.5569, 0.4395, 0.8135], ["O", 0.6108, 0.4955, 0.4107], ["B", 0.5786, 0.2322, 0.5103], ["O", 0.5497, 0.8623, 0.6197], ["B", 0.0874, 0.4029, 0.7735], ["O", 0.3992, 0.3527, 0.4514], ["O", 0.0894, 0.9677, 0.6676], ["B", 0.4717, 0.2773, 0.6738], ["O", 0.0224, 0.7611, 0.7401], ["B", 0.4393, 0.1152, 0.3005], ["B", 0.6747, 0.8538, 0.3573], ["O", 0.2227, 0.6482, 0.6164], ["Ga", 0.6825, 0.3296, 0.5943], ["H", 0.97, 0.912, 0.2726], ["H", 0.6163, 0.2379, 0.2658], ["H", 0.5202, 0.9877, 0.3005], ["H", 0.2127, 0.0434, 0.1899], ["H", 0.5733, 0.624, 0.8973], ["H", 0.4932, 0.231, 0.9057], ["H", 0.3744, 0.6465, 0.8536], ["H", 0.3147, 0.803, 0.9086]]}, "definitions": "The barrier for holes is the channel's valence edge less the insulator's, and that for electrons is the insulator's conduction edge less the channel's. By our own rule, the glass's valence edge passes over one filled level for every 20 anions, which in oxides usually puts it 0.2 to 0.7 eV under the highest, and with nitrogen can put it further. Its conduction edge passes over up to as many empty levels that are spread over fewer than ten atoms.", "run_times": ["r²SCAN and HSE06 on the channel in our DFT code, 2 runs (3 to 12 atoms): 8 to 30 s each on 16 vCPUs (AMD EPYC, Intel Xeon).", "melt, quench and vibrations of the glass with PET-MAD, 6 runs (125 atoms): 2,624 to 2,868 s each on 4 vCPUs (AMD EPYC).", "r²SCAN relaxation of the glass in our DFT code, 6 runs (125 atoms): 252 to 735 s each on 16 vCPUs (AMD EPYC).", "levels of the glass in our DFT code, once with HSE06 and twice with dielectric-dependent PBE0, 6 runs (125 atoms): 274 to 539 s each on 16 vCPUs (AMD EPYC, Intel Xeon).", "melt and quench of the film with PET-MAD, 16 runs (152 atoms): 1,190 to 2,886 s each on 4 vCPUs (AMD EPYC, Intel Xeon).", "relaxation of the sheet on the film with PET-MAD and D3, 16 runs (188 atoms): 301 to 707 s each on 4 vCPUs (AMD EPYC, Intel Xeon).", "r²SCAN+rVV10 relaxation of the stack in our DFT code, 16 runs (188 atoms): 65 to 284 s each on 16 vCPUs (AMD EPYC, Intel Xeon)."]}